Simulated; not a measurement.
{"formula": "Rb2KCuF6", "space_group": "I4/m", "property": "electric field gradients and quadrupole couplings", "method": {"name": "r²SCAN", "program": "dft", "known_error": "In our tests on 74 crystals, none a known magnet or with a U, 83 quadrupole couplings lay typically 10% from the measured ones, but small ones can be far off, and in four salts with nearly degenerate d orbitals Fe's Mössbauer splittings were mostly 1.6 to 3 times too large."}, "notes": ["The gradients are for atoms at rest. Vzz is the tensor's principal value of largest size. A coupling is the size of eQVzz/h, for the isotope's tabulated quadrupole moment Q (Stone, IAEA, INDC(NDS)-0833, 2021). A site's number counts its element's sites in the structure's order.", "The gradients are those of the magnetic state, whose order, uneven filling of the orbitals or slight distortion can give a site a gradient or an asymmetry that the structure's symmetry forbids. Where it makes a site's atoms differ, the largest is given. An NQR line leaves out the hyperfine field of that order, which would split it.", "The remaining notes are on the crystal's structure and ground state.", "r²SCAN can choose the wrong magnetic order, or give one to a crystal that really has none."], "caution": "The crystal's structure or ground state is in some doubt; see the notes after the results.", "values": {"sites": {"Rb": {"Vzz_1e21_V_per_m2": -0.63, "asymmetry": 0.0, "isotope": "87Rb", "quadrupole_coupling_size_MHz": 2.04, "highest_NQR_line_MHz": 1.02}, "K": {"Vzz_1e21_V_per_m2": 0.066, "asymmetry": 0.11, "isotope": "39K", "quadrupole_coupling_size_MHz": 0.096, "highest_NQR_line_MHz": 0.048}, "Cu": {"Vzz_1e21_V_per_m2": 0.084, "asymmetry": 0.01, "Vzz_axis": "along c (towards a neighbouring F)", "isotope": "63Cu", "quadrupole_coupling_size_MHz": 0.448, "highest_NQR_line_MHz": 0.224}, "F1": {"Vzz_1e21_V_per_m2": 11.6, "asymmetry": 0.0}, "F2": {"Vzz_1e21_V_per_m2": 11.7, "asymmetry": 0.01}}}, "structure": {"cell": {"a": 6.181, "c": 8.779}, "sites": [["Rb", "4d", 0, 0.5, 0.25], ["K", "2a", 0, 0, 0], ["Cu", "2b", 0, 0, 0.5], ["F", "4e", 0, 0, 0.2844], ["F", "8h", 0.2633, 0.3061, 0]], "relaxed_in": "r²SCAN", "starting_structure": "a calculated one from the Alexandria database"}, "ground_state": {"method": "r²SCAN", "program": "dft", "energy_above_hull_meV_per_atom": 0, "magnetic_order": "antiferromagnetic"}, "notes_on_the_results": {"notes": ["By Löwdin's projections, Cu's d orbitals hold 8.77 electrons, and dxy + dx²−y² − (dxz + dyz)/2 − dz² is 0.00, with z along the axis of Vzz. These counts move charge from anions to cations, so they compare only between sites with like neighbours, and to about 0.03 electron. A positive imbalance makes Vzz more positive, but uneven p orbitals, which aren't counted, often outweigh it.", "The remaining notes are on the crystal's structure and ground state.", "Without a U, the gap in r²SCAN of a compound with moments on an open d shell can be several times too narrow."]}, "run_times": {"this_property": ["r²SCAN single point with electric field gradients (20 atoms, 108 k-points, spin-polarised): 29 s on 16 vCPUs (AMD EPYC).", "r²SCAN single point (20 atoms, 108 k-points, spin-polarised): 28 s on 16 vCPUs (AMD EPYC).", "Together these used 15 vCPU-minutes."]}}